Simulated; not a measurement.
{"material": "Ir(111) on In₂O₃(01−12) (corundum structure)", "family": "metal films on oxides and halides", "design": {"metal": "Ir(111)", "substrate": "rh-In2O3(01-12)"}, "interface": "Ir(111) on In₂O₃(01−12) (corundum structure)", "metal_structure": "fcc", "model": "A clean film on a clean face, at 0 K. It is strained to a common cell with at least six of its atoms to a layer, and never to a smaller one or a multiple of that, even where the two lattices match, so it usually meets the face at many different sites. The work of adhesion is the work to part them, or twice the metal's surface energy if that is less. The contact angle follows from it by the Young–Dupré equation.", "method": "r²SCAN+rVV10 with PAW at 450 eV, in the DFT code. The learned potential PET-MAD searched for the face's reconstruction and the film's placing, and DFT relaxed the lowest that it found, with the ceramic's lower half held and the film's outer layers rigid. There is no dipole correction. Each material's crystal and surface energy, and an insulator's band edges, were calculated once beforehand, and aren't among this design's timed runs.", "check_against_measurements": {"summary": "The work of adhesion was compared with published wetting, mostly read at second hand (Harding 1970, Ogino 1973, Li 1992, Gladkikh 2015, and others). Nearly all is of liquid drops, whose works were divided by 0.78, the median ratio of the liquids' measured tensions to the calculated surface energies. On 46 pairs, changes were 0.73 J/m² off, against 0.84 for predicting none, but changes of substrate alone were no better than predicting none, and Fe, Co and Ni on silica came out about 1 J/m² too low. So the least change is supported only for a change of metal. A single contact angle, fitted to all pairs, does better, at 0.60. Pairs that reacted in the laboratory were left out, though some are allowed here, such as Ti on MgO. The angle was not scored, and the height and the barrier are unchecked. Three pairs that were found later, on Y₂O₃ and BaTiO₃, were missed by 0.4 to 0.6 J/m², and leave those figures nearly as they are. Only 16 of the listed crystals were compared, so the rest are unchecked, as are films of Sb, Bi and compounds.", "properties": {"work of adhesion": {"bar": "missed, with an error in a change of 0.73 J/m² where at most 0.45 was allowed, and 73% of signs right where 80% were needed", "least_change_taken_as_resolved": "0.8 J/m²"}}, "failed": {"a work of adhesion's change between two substrates": "an error in a change of 0.68 J/m², against a bar of 0.45 and 0.60 for predicting no change"}}, "warnings": ["A barrier below about 1 eV may be no barrier at all, since r²SCAN's Fermi level stops near its own conduction edge, which lies up to 0.8 eV below HSE06's."], "work_of_adhesion_J_per_m2": 2.09, "work_to_part_J_per_m2": 2.09, "work_to_part_before_sides_relax_J_per_m2": 2.81, "work_to_part_by_PET_MAD_J_per_m2": 1.53, "given_back_as_sides_relax_J_per_m2": {"film": 0.21, "ceramic": 0.51}, "contact_angle_degrees": 106, "metal_surface_energy_J_per_m2": 2.91, "ceramic_surface_energy_mean_of_both_faces_J_per_m2": 1.52, "first_layer_above_highest_ceramic_atom_angstrom": 2.12, "first_layer_to_nearest_ceramic_atom": {"Ir–O": {"least_angstrom": 2.08, "mean_angstrom": 2.81, "film_atoms": 10, "film_atoms_near_the_least": 4, "near_means_within_angstrom": 0.35}, "Ir–In": {"least_angstrom": 2.65, "mean_angstrom": 2.98, "film_atoms": 10, "film_atoms_near_the_least": 6, "near_means_within_angstrom": 0.35}}, "in_the_top_angstrom_of_a_cell_of_the_bare_face": "2 O and 2 In", "area_angstrom2": 63.5, "film_principal_strains": [0.0611, -0.0596], "angle_as_laid_between_film_shortest_in_plane_bond_and_face_shortest_repeat_degrees": 0.0, "k_mesh": [5, 2, 1], "electron_barrier_with_HSE06_edges_eV": 0.15, "ceramic_HSE06_gap_on_its_mesh_eV": 2.8, "barrier_range_over_the_middle_atoms_eV": 0.33, "barrier_definition": "The bulk's HSE06 conduction edge, lined up on the electrostatic potential at the slab's middle atoms, less the slab's r²SCAN+rVV10 Fermi level. The range is the span of those atoms' line-ups. That span is between single sites of a thin, relaxed slab, and isn't the mean's error. In 173 test designs the innermost atoms alone moved the mean by at most about 0.25 eV.", "bulk_HSE06_and_r2SCAN_edges_seconds_on_16_CPUs": 55, "structure_relaxed_by_PET_MAD": {"cell_angstrom": [[5.497, 0.0, 0.0], [0.0, 11.556, 0.0], [0.0, 0.0, 30.14]], "elements": ["O", "O", "O", "O", "In", "In", "In", "In", "O", "O", "O", "O", "In", "In", "In", "In", "O", "O", "O", "O", "O", "O", "O", "O", "In", "In", "In", "In", "O", "O", "O", "O", "In", "In", "In", "In", "O", "O", "O", "O", "O", "O", "O", "O", "In", "In", "In", "In", "O", "O", "O", "O", "In", "In", "In", "In", "O", "O", "O", "O", "Ir", "Ir", "Ir", "Ir", "Ir", "Ir", "Ir", "Ir", "Ir", "Ir", "Ir", "Ir", "Ir", "Ir", "Ir", "Ir", "Ir", "Ir", "Ir", "Ir", "Ir", "Ir", "Ir", "Ir", "Ir", "Ir", "Ir", "Ir", "Ir", "Ir", "Ir", "Ir", "Ir", "Ir", "Ir", "Ir", "Ir", "Ir", "Ir", "Ir"], "positions_angstrom": [[1.928, 4.714, 5.5], [1.928, 10.492, 5.5], [0.818, 1.825, 5.5], [0.818, 7.603, 5.5], [2.625, 0.891, 5.866], [2.625, 6.669, 5.866], [0.12, 3.78, 5.866], [0.12, 9.558, 5.866], [4.381, 5.388, 6.536], [4.381, 11.166, 6.536], [3.861, 2.499, 6.536], [3.861, 8.277, 6.536], [2.764, 4.092, 7.462], [2.764, 9.87, 7.462], [5.479, 1.202, 7.462], [5.479, 6.981, 7.462], [1.924, 0.398, 7.88], [1.924, 6.176, 7.88], [0.821, 3.287, 7.88], [0.821, 9.066, 7.88], [4.673, 1.434, 9.427], [4.673, 7.212, 9.427], [3.571, 4.324, 9.427], [3.571, 10.102, 9.427], [0.0, 3.504, 9.801], [0.0, 9.282, 9.801], [2.747, 0.615, 9.801], [2.747, 6.393, 9.801], [1.629, 2.204, 10.639], [1.629, 7.982, 10.639], [1.12, 5.093, 10.639], [1.12, 10.871, 10.639], [5.496, 0.898, 11.473], [5.492, 6.68, 11.463], [2.749, 3.794, 11.467], [2.743, 9.566, 11.501], [4.674, 2.956, 11.794], [4.68, 8.743, 11.841], [3.569, 0.057, 11.829], [3.562, 5.865, 11.814], [1.944, 4.03, 13.441], [1.951, 9.8, 13.54], [0.817, 1.146, 13.461], [0.796, 6.893, 13.449], [2.751, 0.318, 13.763], [2.739, 6.132, 13.748], [5.518, 3.226, 13.708], [5.509, 8.968, 13.79], [4.339, 4.784, 14.509], [4.398, 10.56, 14.652], [3.906, 1.915, 14.523], [3.885, 7.686, 14.648], [2.804, 3.478, 15.447], [2.823, 9.342, 15.624], [-0.027, 0.668, 15.479], [-0.051, 6.304, 15.435], [1.93, 5.475, 15.809], [1.996, 11.546, 15.87], [0.78, 2.785, 15.846], [0.91, 8.314, 15.842], [9.098, 10.112, 18.254], [6.325, 10.171, 18.296], [4.886, 12.364, 18.076], [7.721, 12.302, 17.859], [6.155, 14.661, 17.884], [4.732, 16.968, 17.977], [8.928, 14.686, 18.046], [7.476, 17.01, 17.885], [6.114, 7.721, 17.814], [8.9, 7.612, 17.89], [10.225, 8.441, 20.067], [7.488, 8.462, 20.041], [5.043, 10.98, 20.354], [7.8, 10.986, 20.329], [6.331, 13.238, 20.191], [4.832, 15.498, 20.209], [9.038, 13.246, 20.259], [7.54, 15.519, 20.16], [6.108, 17.783, 20.11], [8.821, 17.771, 20.206], [4.371, 7.104, 22.426], [7.12, 7.104, 22.426], [5.471, 9.416, 22.426], [8.219, 9.416, 22.426], [6.57, 11.727, 22.426], [4.921, 14.038, 22.426], [9.319, 11.727, 22.426], [7.67, 14.038, 22.426], [6.02, 16.349, 22.426], [8.769, 16.349, 22.426], [9.502, 10.186, 24.64], [6.753, 10.186, 24.64], [5.104, 12.497, 24.64], [7.853, 12.497, 24.64], [6.204, 14.809, 24.64], [4.554, 17.12, 24.64], [8.952, 14.809, 24.64], [7.303, 17.12, 24.64], [5.654, 7.875, 24.64], [8.402, 7.875, 24.64]]}, "structure_relaxed_by_DFT": {"cell_angstrom": [[5.497, 0.0, 0.0], [0.0, 11.556, 0.0], [0.0, 0.0, 30.14]], "elements": ["O", "O", "O", "O", "In", "In", "In", "In", "O", "O", "O", "O", "In", "In", "In", "In", "O", "O", "O", "O", "O", "O", "O", "O", "In", "In", "In", "In", "O", "O", "O", "O", "In", "In", "In", "In", "O", "O", "O", "O", "O", "O", "O", "O", "In", "In", "In", "In", "O", "O", "O", "O", "In", "In", "In", "In", "O", "O", "O", "O", "Ir", "Ir", "Ir", "Ir", "Ir", "Ir", "Ir", "Ir", "Ir", "Ir", "Ir", "Ir", "Ir", "Ir", "Ir", "Ir", "Ir", "Ir", "Ir", "Ir", "Ir", "Ir", "Ir", "Ir", "Ir", "Ir", "Ir", "Ir", "Ir", "Ir", "Ir", "Ir", "Ir", "Ir", "Ir", "Ir", "Ir", "Ir", "Ir", "Ir"], "positions_angstrom": [[1.928, 4.714, 5.5], [1.928, 10.492, 5.5], [0.818, 1.825, 5.5], [0.818, 7.603, 5.5], [2.625, 0.891, 5.866], [2.625, 6.669, 5.866], [0.12, 3.78, 5.866], [0.12, 9.558, 5.866], [4.381, 5.388, 6.536], [4.381, 11.166, 6.536], [3.861, 2.499, 6.536], [3.861, 8.277, 6.536], [2.764, 4.092, 7.462], [2.764, 9.87, 7.462], [5.479, 1.202, 7.462], [5.479, 6.981, 7.462], [1.924, 0.398, 7.88], [1.924, 6.176, 7.88], [0.821, 3.287, 7.88], [0.821, 9.066, 7.88], [4.673, 1.434, 9.427], [4.673, 7.212, 9.427], [3.571, 4.324, 9.427], [3.571, 10.102, 9.427], [0.0, 3.504, 9.801], [0.0, 9.282, 9.801], [2.747, 0.615, 9.801], [2.747, 6.393, 9.801], [1.629, 2.204, 10.639], [1.629, 7.982, 10.639], [1.12, 5.093, 10.639], [1.12, 10.871, 10.639], [5.494, 0.902, 11.473], [5.49, 6.686, 11.469], [2.748, 3.8, 11.468], [2.741, 9.572, 11.508], [4.67, 2.968, 11.778], [4.676, 8.756, 11.828], [3.568, 0.068, 11.812], [3.558, 5.879, 11.804], [1.924, 4.06, 13.409], [1.938, 9.831, 13.522], [0.82, 1.173, 13.43], [0.784, 6.925, 13.44], [2.746, 0.349, 13.745], [2.72, 6.158, 13.74], [5.508, 3.254, 13.695], [5.502, 8.993, 13.785], [4.324, 4.818, 14.473], [4.392, 10.604, 14.604], [3.896, 1.954, 14.482], [3.863, 7.725, 14.616], [2.791, 3.51, 15.421], [2.825, 9.383, 15.606], [-0.04, 0.706, 15.453], [-0.083, 6.33, 15.432], [1.897, 5.511, 15.768], [1.999, 11.621, 15.841], [0.767, 2.822, 15.793], [0.881, 8.395, 15.834], [9.129, 10.106, 18.172], [6.368, 10.162, 18.207], [4.894, 12.357, 18.044], [7.737, 12.311, 17.829], [6.136, 14.661, 17.846], [4.709, 16.96, 17.95], [8.904, 14.682, 18.006], [7.438, 17.001, 17.864], [6.063, 7.714, 17.783], [8.849, 7.602, 17.882], [10.131, 8.428, 20.024], [7.392, 8.444, 19.994], [5.082, 10.953, 20.277], [7.808, 10.96, 20.238], [6.346, 13.208, 20.122], [4.816, 15.472, 20.128], [9.053, 13.21, 20.186], [7.525, 15.495, 20.106], [6.041, 17.77, 20.084], [8.755, 17.77, 20.149], [4.414, 7.054, 22.357], [7.162, 7.054, 22.357], [5.513, 9.365, 22.357], [8.262, 9.365, 22.357], [6.612, 11.676, 22.357], [4.963, 13.988, 22.357], [9.361, 11.676, 22.357], [7.712, 13.988, 22.357], [6.063, 16.299, 22.357], [8.811, 16.299, 22.357], [9.544, 10.135, 24.57], [6.796, 10.135, 24.57], [5.146, 12.447, 24.57], [7.895, 12.447, 24.57], [6.246, 14.758, 24.57], [4.597, 17.069, 24.57], [8.995, 14.758, 24.57], [7.345, 17.069, 24.57], [5.696, 7.824, 24.57], [8.445, 7.824, 24.57]]}, "run_times": ["search of a film's placings with PET-MAD (100 atoms): 91 s on 16 vCPUs (AMD EPYC).", "r²SCAN+rVV10 relaxation of a slab, 5 runs (40 to 100 atoms): 36 to 665 s each on 16 vCPUs (AMD EPYC, Intel Xeon).", "r²SCAN+rVV10 levels of a slab (100 atoms): 68 s on 16 vCPUs (AMD EPYC)."]}